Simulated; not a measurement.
{"formula": "LaScGe", "space_group": "I4/mmm", "property": "surface energy and work function", "of": {"face": "(1 0 3)", "terminations": ["Sc, with Ge at 0.50 Å beneath it as cut", "Ge, with La at 1.10 Å beneath it as cut"]}, "method": {"name": "r²SCAN on a slab", "program": "dft", "known_error": "In our r²SCAN tests on four faces of Fe and Ni, work functions were 0.25 to 1.0 eV too low, and Fe's mean surface energy matched measurement; other magnets' are untested."}, "notes": ["The slab was started in the crystal's magnetic order, and no other was tried at the face.", "The surface stress is rough: in our test on one face of a metal, it went from 0.8 to 1.9 N/m with the mesh and the thickness.", "The slab's two sides differ, so its energy and stress are their means, and any pair of numbers is in the order of the terminations.", "The slab is bare and stoichiometric. A learned potential (PET-OMat) chose its cut and starting positions, from which r²SCAN relaxed it, with its middle held. A reconstruction may have been missed, and no other thickness was tried.", "The remaining notes are on the crystal's structure and ground state.", "r²SCAN can give a metal moments that are too large, or that the real one lacks, and can choose the wrong order."], "values": {"mean_surface_energy_J_per_m2": 1.23, "work_function_eV": [3.36, 3.78], "mean_tensile_surface_stress_averaged_over_directions_N_per_m": 0.7, "outer_atoms_move_out_from_slab_middle_A": [{"Sc": -0.07}, {"Ge": -0.24}]}, "structure": {"cell": {"a": 4.371, "c": 16.376}, "sites": [["La", "4e", 0, 0, 0.1771], ["Sc", "4c", 0, 0.5, 0], ["Ge", "4e", 0, 0, 0.382]], "relaxed_in": "r²SCAN", "starting_structure": "a calculated one from the Materials Project", "slab": {"atoms": 18, "thickness_A": 10.2, "surface_cell": {"a": 4.37, "b": 10.71, "gamma": 101.8}}}, "ground_state": {"method": "r²SCAN", "program": "dft", "energy_above_hull_meV_per_atom": 0, "magnetic_order": "ferromagnetic"}, "notes_on_the_results": {"notes": ["The cut breaks 13.1 La–Ge (3.24 to 3.35 Å), 8.7 La–Sc (3.63 Å), 4.4 La–La (3.91 Å), 4.4 Sc–Ge (2.92 Å) and 4.4 Sc–Sc (3.09 Å) bonds per nm², for the two new faces together.", "Another cut of this face gives 1.21 J/m²."]}, "run_times": {"this_property": ["The learned potential PET-OMat, first guess at the structure, which DFT may not use (6 atoms): 12 s on 4 vCPUs (AMD EPYC).", "The learned potential PET-OMat, screening and relaxations of candidate slabs, 3 runs (at most 96 atoms): from 22 s (1 face) to 62 s (12 faces) on 16 vCPUs (Intel Xeon), summing to 1.8 min.", "r²SCAN relaxation in a fixed cell, 6 runs (spin-polarised, cell with vacuum): from 23 s (12 atoms, 81 k-points, 4 steps) to 5.5 min (18 atoms, 45 k-points, 4 steps) on 16 vCPUs (AMD EPYC), summing to 22 min.", "r²SCAN single point, 11 runs (spin-polarised): from 26 s (12 atoms, 169 k-points, cell with vacuum) to 7.3 min (18 atoms, 91 k-points, cell with vacuum) on 16 vCPUs (AMD EPYC), summing to 31 min.", "Together these used 15 vCPU-hours.", "These runs were for 6 cuts of its faces together."]}}